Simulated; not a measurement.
{"formula": "BaAgAuSiTe4", "space_group": "C2", "property": "Seebeck coefficient against doping and temperature", "of": {"carriers": "holes"}, "method": {"name": "Boltzmann equation at a constant relaxation time, on r²SCAN's bands with spin–orbit coupling and without rVV10", "program": "The DFT code and BoltzTraP2 26.3.1", "known_error": "In our tests on 18 doped crystals with gaps under 1 eV in r²SCAN, it missed 76 measured coefficients by 24 μV/K in the median, and nine in ten by under 100."}, "notes": ["BoltzTraP2 interpolated the bands from 241 k-points that symmetry leaves distinct, and misses further points near the edges by about 1 meV.", "The undoped values hang on the gap, and the coefficient above all on the assumption that electrons and holes have the same relaxation time.", "Each mass is that of one parabolic band with as many holes and the same conductivity or Seebeck coefficient. Those are of the holes alone, and count the undoped crystal's own among them.", "The values without an axis are for grains of all orientations side by side. In so low a symmetry the axes are the conductivity's principal ones, which are found anew at each doping and temperature.", "While one sign of carrier conducts, the coefficient depends on how the relaxation time changes with energy, and not on its length. The second set of values has scattering in proportion to the density of states, which in doped crystals missed measurements by more, nearly always falling short, and sometimes had the wrong sign.", "The highest power factor is sought among the dopings of 10¹⁷ to 10²¹ per cm³ that give the coefficient the carriers' own sign, and leave the Fermi level within 0.5 eV of the gap.", "Doping only moves the Fermi level in the static crystal's bands, which is crude at 10²¹ per cm³. Phonon drag and polarons are left out, and whether the crystal can be so doped or so heated isn't calculated.", "The remaining notes are on the crystal's structure and ground state.", "r²SCAN+rVV10 puts Cu's and Ag's filled d levels too high, so such a compound's gap is typically 0.6 to 1.1 eV too narrow, and can close."], "caution": "Some of these results are doubtful; see the notes after them.", "structure": {"cell": {"a": 10.66, "b": 8.776, "c": 7.334, "beta": 131.82}, "sites": [["Ag", "2a", 0, 0, 0], ["Ba", "2b", 0, 0.6621, 0.5], ["Au", "2a", 0, 0.3273, 0], ["Si", "2b", 0, 0.1592, 0.5], ["Te", "4c", 0.1858, 0.3233, 0.8836], ["Te", "4c", 0.1899, -0.0048, 0.494]], "relaxed_in": "r²SCAN+rVV10", "starting_structure": "a calculated one from the Open Quantum Materials Database"}, "values": {"net_doping_per_cm3": [1e+18, 1e+19, 1e+20, 1e+21], "seebeck_coefficient_microvolt_per_K": {"300 K": [440, 268, 83, null], "600 K": [62, 248, 134, null], "900 K": [30, 106, 161, null]}, "seebeck_coefficient_with_scattering_by_density_of_states_microvolt_per_K": {"300 K": [408, 254, 77, null], "600 K": [58, 234, 118, null], "900 K": [47, 110, 137, null]}, "seebeck_coefficient_by_axis_microvolt_per_K": {"best conducting": {"300 K": [451, 273, 82, null], "600 K": [162, 277, 133, null], "900 K": [124, 177, 162, null]}, "second": {"300 K": [437, 270, 82, null], "600 K": [-16, 219, 132, null], "900 K": [-35, 46, 157, null]}, "third": {"300 K": [420, 255, 85, null], "600 K": [-16, 219, 139, null], "900 K": [-39, 45, 167, null]}}, "conductivity_over_relaxation_time_1e18_per_ohm_m_s": {"300 K": [0.054, 0.53, 6.0, null], "600 K": [0.41, 0.71, 6.1, null], "900 K": [1.5, 1.6, 6.1, null]}, "conductivity_over_relaxation_time_by_axis_1e18_per_ohm_m_s": {"best conducting": {"300 K": [0.083, 0.82, 9.6, null], "600 K": [0.54, 1.1, 9.6, null], "900 K": [1.9, 2.2, 9.5, null]}, "second": {"300 K": [0.044, 0.43, 4.9, null], "600 K": [0.39, 0.59, 4.9, null], "900 K": [1.5, 1.5, 4.9, null]}, "third": {"300 K": [0.036, 0.34, 3.6, null], "600 K": [0.3, 0.45, 3.8, null], "900 K": [1.1, 1.2, 3.9, null]}}, "undoped_seebeck_coefficient_microvolt_per_K": {"300 K": -17, "600 K": 18, "900 K": 21}, "undoped_seebeck_coefficient_with_scattering_by_density_of_states_microvolt_per_K": {"300 K": -121, "600 K": 19, "900 K": 39}, "undoped_seebeck_coefficient_by_axis_microvolt_per_K": {"best conducting": {"300 K": 75, "600 K": 125, "900 K": 116}, "second": {"300 K": -106, "600 K": -60, "900 K": -45}, "third": {"300 K": -78, "600 K": -61, "900 K": -49}}, "undoped_conductivity_over_relaxation_time_1e18_per_ohm_m_s": {"300 K": 0.014, "600 K": 0.41, "900 K": 1.5}, "undoped_conductivity_over_relaxation_time_by_axis_1e18_per_ohm_m_s": {"best conducting": {"300 K": 0.02, "600 K": 0.52, "900 K": 1.9}, "second": {"300 K": 0.013, "600 K": 0.4, "900 K": 1.5}, "third": {"300 K": 0.01, "600 K": 0.3, "900 K": 1.1}}, "undoped_carriers_of_each_sign_per_cm3": {"300 K": 1.3e+17, "600 K": 3.7e+18, "900 K": 1.4e+19}, "fermi_level_below_the_valence_band_top_eV": {"300 K": [-0.08, -0.01, 0.1, null], "600 K": [-0.12, -0.07, 0.09, null], "900 K": [-0.12, -0.1, 0.07, null]}, "conductivity_mass_in_electron_masses": {"300 K": [0.54, 0.53, 0.47, null], "600 K": [0.49, 0.49, 0.46, null], "900 K": [0.48, 0.48, 0.47, null]}, "seebeck_mass_in_electron_masses": {"300 K": [0.8, 0.79, 0.62, null], "600 K": [0.66, 0.65, 0.56, null], "900 K": [0.57, 0.57, 0.52, null]}, "highest_power_factor_over_relaxation_time_1e10_W_per_m_K2_s": {"300 K": 5.2, "600 K": 11, "900 K": 16}, "doping_at_that_power_factor_per_cm3": {"300 K": 4e+19, "600 K": 8e+19, "900 K": 1e+20}, "seebeck_coefficient_at_that_power_factor_microvolt_per_K": {"300 K": 151, "600 K": 156, "900 K": 143}, "gap_of_these_bands_eV": 0.24}, "ground_state": {"method": "r²SCAN+rVV10", "program": "dft", "energy_above_hull_meV_per_atom": 33, "magnetic_order": "none"}, "notes_on_the_results": {"notes": ["The undoped crystal's own electrons and holes change the coefficient by 10 μV/K or more up to 10¹⁸ per cm³ at 300 K, up to 10¹⁹ at 600 K and up to 10¹⁹ at 900 K, and the second set's often at heavier doping and lower temperature too. Those values hang on the gap, and on giving electrons and holes the same relaxation time. r²SCAN usually makes a gap too narrow. HSE06 gives these bands a gap of 0.44 eV.", "The bands have a gap of 0.24 eV, against a gap of 0.26 eV without spin–orbit coupling.", "Within 0.3 eV of their top, the valence bands have maxima at a point near k = (0.14, 1, −0.12) (2 valleys, in one spin–orbit branch) and at a point near k = (0.14, 1, −0.12) (2 valleys, in one spin–orbit branch, 0.03 eV lower). Here k is in the reciprocal axes of the conventional cell. Valleys with a barrier of under 15 meV between them count as one. Where the coupling parts the spins, a valley that is named for a point may lie beside it.", "A null Seebeck coefficient at one doping is where the Fermi level would lie over 0.5 eV beyond the gap, which wasn't calculated."]}, "run_times": {"this_property": ["r²SCAN single point, 2 runs (8 atoms): 16 s (45 k-points) and 30 s (180 k-points) on 4 vCPUs (AMD EPYC).", "r²SCAN single point with band energies (8 atoms, 100 k-points, bands at 171 k-points): 18 s on 16 vCPUs (AMD EPYC).", "r²SCAN single point with band energies, 4 runs (8 atoms, 100 k-points): from 17 s (bands at 6 k-points) to 36 s (bands at 45 k-points) on 4 vCPUs (AMD EPYC), summing to 1.7 min.", "r²SCAN+SOC single point with band energies, 3 runs (8 atoms, 72 k-points): from 34 s (bands at 55 k-points) to 1.7 min (bands at 114 k-points) on 16 vCPUs, summing to 3.5 min.", "BoltzTraP2, band interpolation and Boltzmann transport (8 atoms, 8 bands, 241 irreducible k-points): 6 s on 4 vCPUs (AMD EPYC).", "BoltzTraP2, band interpolation and search for valleys (8 atoms, 8 bands, 241 irreducible k-points): 4 s on 4 vCPUs (AMD EPYC).", "Together these used 72 vCPU-minutes."]}}